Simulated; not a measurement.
{"formula": "ZrTeS2", "space_group": "P2_1/m", "property": "relaxed structure and formation energy", "method": {"name": "r²SCAN+rVV10", "program": "dft", "known_error": "On layered crystals in our tests, it missed measured formation enthalpies by 0.08 eV per atom and volumes by 1.9% on average. Its competing phases and elements may have used any of our builds. Put on one zero, their energies agreed within 0.13 meV per atom in nine of ten, but about one magnetic run in fifty ended in another state."}, "notes": ["The values with spin–orbit coupling rest on a further run, with no atom moved. All the others leave it out.", "The hull is built from a list of measured and predicted phases of these elements, in the same method. Most of those were relaxed by a learned potential and then loosely by DFT, which in a few left the potential's cell as it was.", "In our tests the cohesive energies of 22 transition metals missed by 0.4 eV per atom on average, and a compound carries its elements' errors in proportion.", "A label such as S1 counts that element's sites, in the structure's order.", "The formation energy is relative to ω-Zr (lower in r²SCAN+rVV10 than its usual form), trigonal Te and orthorhombic S₈.", "Our list of phases has no other structure of this formula, so none was compared."], "caution": "Some of these results are doubtful; see the notes after them.", "values": {"formation_energy_eV_per_atom": -1.279, "energy_above_hull_meV_per_atom": 68, "cohesive_energy_eV_per_atom": 4.94, "band_gap_eV": 0.15, "gap_is_direct": false, "least_direct_gap_eV": 0.39, "density_g_per_cm3": 5.04, "volume_Å3_per_atom": 23.32, "magnetic_order": "none", "formation_energy_with_spin_orbit_eV_per_atom": -1.278, "band_gap_with_spin_orbit_eV": 0.2, "least_direct_gap_with_spin_orbit_eV": 0.47, "dimensions_of_bonding": 2, "is_polar": false, "nearest_neighbours_Å": {"Te–S": 2.48, "Zr–S": 2.62}, "neighbours": {"Zr": "6 S at 2.62 to 2.76 Å and 2 Te at 2.99 Å", "Te": "2 S at 2.48 and 2.79 Å and 2 Zr at 2.99 Å", "S1": "2 Te at 2.48 and 2.79 Å and 2 Zr at 2.63 Å", "S2": "4 Zr (2 at 2.62, 1 at 2.73 and 1 at 2.76 Å)"}, "shortest_distances_of_other_pairs_Å": {"Zr–Zr": 3.77}, "lowest_mixture_of_other_formulas": [{"formula": "ZrS2", "space_group": "P-3m1", "share_of_atoms": 0.75, "formation_energy_eV_per_atom": -1.796, "structure_is_from": "the Materials Project"}, {"formula": "Te", "share_of_atoms": 0.25}], "energy_above_that_mixture_meV_per_atom": 68}, "structure": {"cell": {"a": 5.141, "b": 3.771, "c": 9.831, "beta": 101.83}, "sites": [["Zr", "2e", 0.1925, 0.25, 0.356], ["Te", "2e", 0.6502, 0.25, 0.8487], ["S", "2e", 0.0954, 0.25, 0.7888], ["S", "2e", 0.7281, 0.25, 0.4548]], "relaxed_in": "r²SCAN+rVV10", "before_relaxation": {"source": "a calculated one from the Open Quantum Materials Database", "space_group": "P2_1/m", "cell": {"a": 5.174, "b": 3.778, "c": 9.94, "beta": 98.99}, "sites": [["Zr", "2e", 0.2075, 0.25, 0.358], ["Te", "2e", 0.6091, 0.25, 0.8429], ["S", "2e", 0.0656, 0.25, 0.7865], ["S", "2e", 0.7328, 0.25, 0.4546]]}}, "notes_on_the_results": {"notes": ["DFT reaches this structure both by itself and after a learned potential has taken the relaxation's first steps. No distortion of lower symmetry was looked for, except any that an order of spins or orbitals brings, so the crystal may be unstable against one.", "With a gap as narrow as this crystal's, r²SCAN+rVV10 can put the wrong valley lowest, as it does in Ge.", "Through its 6 S, Zr shares edges with 6 Zr, and corners with 2 Zr (Zr–S–Zr 139°). That count leaves out Te.", "The strongest bonds, judged by their lengths, form layers, and the shortest contact between those is Te–S at 4.01 Å.", "No moments survive from a start with parallel spins.", "The band gap is indirect, from a point near k = (0.15, 0, −0.1) to the zone-boundary point k = (0.5, 0, −0.5). The least direct gap lies at a point near k = (0.5, 0, −0.25). Here k is in the reciprocal axes of the conventional cell.", "Spin–orbit coupling changes the gap by at most a third, and on average narrows the direct gaps by under a third of the least one, so the bands are taken not to be inverted by it.", "In r²SCAN+rVV10, a gap as narrow as this crystal's is often half the real one, or less."]}, "run_times": {"relaxation_and_ground_state": ["The learned potential PET-MAD, first guess at the structure, which DFT may not use (8 atoms): 11 s on 4 vCPUs (AMD EPYC).", "r²SCAN+rVV10 single point, 7 runs (8 atoms): from 6 s (72 k-points, light settings) to 15 s (256 k-points) on 4 vCPUs (AMD EPYC), summing to 75 s.", "r²SCAN+rVV10 relaxation, 2 runs (8 atoms): 11 s (96 k-points, 11 steps) and 18 s (216 k-points, 6 steps) on 16 vCPUs (AMD EPYC).", "r²SCAN+rVV10 relaxation, 2 runs (8 atoms, 50 k-points): 12 s (5 steps) and 16 s (7 steps) on 4 vCPUs (AMD EPYC).", "r²SCAN+rVV10 single point with band energies (8 atoms, 126 k-points, bands at 215 k-points): 8 s on 16 vCPUs (AMD EPYC).", "r²SCAN+rVV10 single point with band energies (8 atoms, 126 k-points, bands at 37 k-points): 13 s on 4 vCPUs (AMD EPYC).", "r²SCAN+rVV10+SOC single point with band energies, 2 runs (8 atoms, 72 k-points): 8 s (bands at 14 k-points) and 12 s (with a search for the band edges over many further k-points) on 16 vCPUs (AMD EPYC).", "Together these used 24 vCPU-minutes."]}}